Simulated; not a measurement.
{"formula": "Y2RuAu", "space_group": "P4/mmm", "property": "relaxed structure and formation energy", "method": {"name": "r²SCAN", "program": "dft", "known_error": "On alloys and other crystals with few anions or none in our tests, it missed measured formation enthalpies by 0.05 eV per atom and volumes by 1.5% on average. Its competing phases and elements may have used one too. Put on one zero, their energies agreed within 0.13 meV per atom in nine of ten, but about one magnetic run in fifty ended in another state."}, "notes": ["A learned potential took the relaxation's first steps, and DFT finished it. No distortion of lower symmetry was looked for, except any that an order of spins or orbitals brings, so the crystal may be unstable against one.", "The values with spin–orbit coupling rest on a further run, with no atom moved. All the others leave it out.", "The hull is built from a list of measured and predicted phases of these elements, in the same method. Most of those were relaxed by a learned potential and then loosely by DFT, which in a few left the potential's cell as it was.", "In our tests the cohesive energies of 22 transition metals missed by 0.4 eV per atom on average, and a compound carries its elements' errors in proportion.", "The states at the Fermi level are averaged over about 0.1 eV.", "The formation energy is relative to hcp Y (ferromagnetic in r²SCAN, unlike the real metal; the moments lower that metal by about 40 meV per Y atom), hcp Ru and fcc Au."], "structure": {"cell": {"a": 3.452, "c": 7.148}, "sites": [["Y", "2g", 0, 0, 0.2324], ["Ru", "1c", 0.5, 0.5, 0], ["Au", "1d", 0.5, 0.5, 0.5]], "relaxed_in": "r²SCAN", "before_relaxation": {"source": "a calculated one from the Alexandria database", "space_group": "P4/mmm", "cell": {"a": 3.446, "c": 7.312}, "sites": [["Y", "2g", 0, 0, 0.2303], ["Ru", "1c", 0.5, 0.5, 0], ["Au", "1d", 0.5, 0.5, 0.5]]}}, "values": {"formation_energy_eV_per_atom": -0.671, "energy_above_hull_meV_per_atom": 0, "cohesive_energy_eV_per_atom": 5.16, "band_gap_eV": 0.0, "states_at_fermi_level_per_eV_per_atom": 0.54, "unenhanced_sommerfeld_coefficient_mJ_per_K2_per_mol_of_atoms": 1.27, "density_g_per_cm3": 9.28, "volume_Å3_per_atom": 21.29, "magnetic_order": "none", "formation_energy_with_spin_orbit_eV_per_atom": -0.68, "band_gap_with_spin_orbit_eV": 0.0, "states_at_fermi_level_with_spin_orbit_per_eV_per_atom": 0.49, "dimensions_of_bonding": 3, "is_polar": false, "nearest_neighbours_Å": {"Y–Ru": 2.95, "Y–Au": 3.1}, "neighbours": {"Y": "4 Ru at 2.95 Å, 4 Au at 3.10 Å and 5 Y (1 at 3.32 and 4 at 3.45 Å)", "Ru": "8 Y at 2.95 Å, 4 Ru at 3.45 Å and 2 Au at 3.57 Å", "Au": "8 Y at 3.10 Å, 4 Au at 3.45 Å and 2 Ru at 3.57 Å"}, "lowest_mixture_of_other_formulas": [{"formula": "Y3Ru2Au", "space_group": "P4/mmm", "share_of_atoms": 0.75, "formation_energy_eV_per_atom": -0.554, "structure_is_from": "Alexandria"}, {"formula": "YAu", "space_group": "Cmcm", "share_of_atoms": 0.25, "formation_energy_eV_per_atom": -0.957, "structure_is_from": "the Materials Project"}], "energy_above_that_mixture_meV_per_atom": -17}, "notes_on_the_results": {"notes": ["Learned potentials relaxed some other structures of this formula and put them higher, and DFT didn't calculate them. The nearest is in space group Fm-3m, and is estimated to lie about 75 meV per atom higher.", "The relaxed crystal is itself among the listed phases, one from Alexandria.", "No lower state came from starting with parallel or opposed spins."]}, "run_times": {"relaxation_and_ground_state": ["The learned potential PET-MAD, first guess at the structure, which DFT may not use (4 atoms): 12 s on 4 vCPUs (AMD EPYC).", "r²SCAN single point, 11 runs: from 5 s (4 atoms, 400 k-points, light settings) to 16 s (8 atoms, 192 k-points, spin-polarised, light settings) on 4 vCPUs (AMD EPYC), summing to 1.9 min.", "r²SCAN relaxation (4 atoms, 432 k-points, 5 steps): 12 s on 4 vCPUs (AMD EPYC).", "r²SCAN relaxation (4 atoms, 2,400 k-points, 6 steps): 11 s on 16 vCPUs (AMD EPYC).", "r²SCAN single point with band energies (4 atoms, 512 k-points, bands at 228 k-points): 15 s on 4 vCPUs (AMD EPYC).", "r²SCAN single point with density of states (4 atoms, 1,600 k-points): 15 s on 4 vCPUs (AMD EPYC).", "r²SCAN+SOC single point with density of states (4 atoms, 1,600 k-points): 18 s on 16 vCPUs (AMD EPYC).", "Together these used 19 vCPU-minutes."]}}